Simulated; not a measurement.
{"material": "amorphous Si₄O₅N₂", "defect": "N in place of O", "method": "These results are calculated by density functional theory, in the hybrid HSE06 unless a key names another functional. The film is modelled by 6 periodic cells, with no surface, which were chosen from 32 for a low energy, a wide gap and few dangling bonds. First learned NEP potentials quenched them from the melt at about 4 K/ps and a chosen density, with springs against gas molecules, and the learned PET-MAD-S 1.6 annealed those. r²SCAN then aged each by keeping whichever of over 100 local disturbances lowered it, and r²SCAN+rVV10 relaxed it to zero stress. Plain r²SCAN then relaxed its atoms once more. Each site is a random O atom of a cell. The film only relaxes about the defect, and isn't melted or annealed with it, so an impurity that was there during growth may be bonded otherwise. Our plane-wave PAW DFT code relaxed each charge at fixed volume and spin, first in r²SCAN (500 eV) from distorted starts and from the neighbouring charges' structures, and then in HSE06 (450 eV) from the best of those, at the k-point (¼, ¼, ¼), with Γ too for the band edges. Spin–orbit coupling and zero-point motion are left out. Charged cells have Kumagai and Oba's correction, and vertical levels that of Gake et al., both in our own code, with the film's dielectric constants from perturbation theory in r²SCAN, at Γ in one to three of its cells.", "known_error": "In our tests, mostly on vacancies, H and main-group guests in oxides and nitrides, a site's thermodynamic level in HSE06 moved by 0.05 eV in VASP at the same structures (root mean square), by 0.2 in a cell four times as large, and by 0.2 with 60% more starts, which moved a mean of six sites by 0.1. Most hardly moved, and a few by 1 eV or more. Those starts moved HSE06's vertical levels by 0.4 eV, and formation energies in both HSE06 and r²SCAN by 0.2, apart from two sites in Si₃N₄. Where we compared them, HSE06's gaps of such cells lay from about 1.5 eV under measured ones (SiO₂ and AlN) to about 1 over (Nb₂O₅), so whether a level near an edge is in a real film's gap isn't settled.", "check_against_measurements": "We found no measured level of an identified defect in an amorphous nitride. In HSE06, eleven vertical levels in amorphous oxides were 0.9 eV from measured absorption, photoemission and detrapping energies (root mean square), which misses our bar of 0.6, though an absorption also has the attraction that these leave out. The error in a change was 1.2 eV, against 2.1 for predicting none. HSE06's thermodynamic levels in two silicate glasses failed against redox potentials in melts: under 80% of pairs were in order, and changes were worse than predicting none. A melt compensates each charge and these cells don't, and the errors follow the defect's charge, by about 1 eV for each unit.", "warnings": ["Some of these results are doubtful; see the notes after them."], "definitions": "A level is the Fermi level at which two relaxed charges are equal in energy, whatever barrier lies between them. A vertical level keeps the atoms of its first charge, and has no attraction between electron and hole. Each method's edges are its own highest filled and lowest empty levels of the same cell with nothing added. They can be tail states, and they and the film's own traps can lie on the miscoordinated atoms that a fast quench leaves. U is the level at which a charge gains an electron less that at which it loses one. It is given only at sites where every carrier is on or beside the defect, so its mean needn't be the difference of the mean levels. A carrier counts as spread if under about half of it lies in a sphere of 15 atoms' volume. So small a cell can't hold a shallow, hydrogen-like state. A state with no unpaired electron is spin-restricted. Each method has its own state of each charge, which is the lowest that it found, except that one with a spread carrier has to be 0.7 eV lower to count, and one with a carrier trapped elsewhere 0.5 eV. Charges that weren't tried can be lower, as the film itself can trap further carriers. A bond is any contact within 0.45 Å of the covalent radii's sum that no third atom bridges at over 80°. Formation energies have the Fermi level at the method's own valence edge, and exchange atoms with N₂ molecules and O₂ molecules. They leave out what the glass itself gained, where undoing the defect shows a gain. An atom's spin or share is that in its Voronoi cell.", "charges_tried": ["+1", "0", "−1"], "site": "2 of 6", "place_angstrom": [7.9, 4.72, 0.89], "bonds_of_the_O_that_was_there_in_r2scan": "Si at 1.60, Si at 1.64 Å", "the_host_cells_atoms_by_number_of_bonds_in_r2scan": {"N": {"3": 20}, "O": {"2": 50}, "Si": {"4": 40}}, "structure_before_relaxing_made_from_the_r2scan_host": {"lattice_angstrom": [[11.634, -0.256, 0.171], [-0.246, 10.845, -0.217], [0.17, -0.221, 11.274]], "positions_angstrom": {"N1": [8.32, 10.47, 7.7], "N2": [6.98, 2.44, 10.48], "N3": [9.08, 9.71, 2.35], "N4": [3.96, 1.21, 9.97], "N5": [8.33, 8.08, 0.65], "N6": [2.62, 1.89, 1.25], "N7": [1.81, 10.09, 5.14], "N8": [1.41, 1.36, 3.61], "N9": [5.89, -0.08, 9.21], "N10": [10.74, 10.32, 4.77], "N11": [5.42, 3.19, 5.36], "N12": [10.48, 3.26, 8.0], "N13": [1.07, 9.55, 2.85], "N14": [8.21, -0.28, 4.99], "N15": [11.22, 9.08, 0.45], "N16": [10.86, 7.43, 2.22], "N17": [5.6, 4.95, 9.58], "N18": [10.18, 1.37, 3.58], "N19": [5.34, 3.08, 8.09], "N20": [-0.11, 7.8, 4.72], "O21": [5.24, 10.31, 4.9], "O22": [11.15, 0.43, 7.83], "O23": [4.52, 2.61, 2.85], "O24": [7.87, 3.74, 8.15], "O25": [1.38, 0.36, 10.49], "O26": [5.9, 7.86, 4.61], "O27": [11.75, 2.07, 5.91], "O28": [9.12, 4.36, 5.88], "O29": [1.71, 5.86, 5.17], "O30": [5.25, 1.02, 0.85], "O31": [6.88, 5.55, 5.53], "O32": [10.81, 0.75, 0.96], "O33": [8.95, 2.41, 1.3], "O34": [11.31, 6.09, 7.1], "O35": [4.63, 5.37, 6.89], "O36": [10.32, 8.5, 7.99], "O37": [0.43, 4.8, 9.52], "O38": [9.09, 1.88, 6.39], "O39": [10.16, 10.27, 9.82], "O40": [7.41, 8.49, 9.22], "O41": [11.44, 5.17, 3.67], "O42": [3.54, 6.33, 0.11], "O43": [1.93, 2.99, 10.53], "O44": [6.6, 1.35, 3.65], "O45": [4.68, 5.6, 4.21], "O46": [3.8, 8.44, 5.98], "O47": [1.3, 2.67, 8.06], "O48": [5.39, 4.92, 1.01], "O49": [9.62, 3.59, 10.44], "O50": [6.78, 3.88, 3.09], "O51": [9.83, 5.87, 9.06], "O52": [6.67, 6.44, 2.63], "O53": [2.02, 3.88, 3.31], "O54": [6.73, 1.18, 6.71], "O55": [2.93, 9.96, 7.92], "O56": [6.09, 7.11, 11.06], "O57": [4.26, 7.54, 2.4], "O58": [2.06, 6.27, 2.49], "O59": [3.76, 0.11, 2.95], "O60": [8.78, 6.82, 6.79], "O61": [6.95, 9.66, 11.48], "O62": [6.14, 9.01, 7.02], "O63": [4.24, 1.04, 7.07], "O64": [9.13, 6.36, 4.19], "O65": [6.45, 9.67, 2.68], "O66": [0.09, 3.08, 1.82], "O67": [2.95, 4.62, 8.71], "O68": [2.01, 8.18, 0.84], "O69": [1.51, 8.06, 6.86], "Si70": [2.51, 9.27, 6.49], "Si71": [5.29, 8.89, 5.67], "Si72": [1.54, 2.6, 2.43], "Si73": [11.56, 1.11, 4.63], "Si74": [6.72, -0.16, 4.16], "Si75": [0.34, 9.4, 4.43], "Si76": [10.49, 4.37, 9.31], "Si77": [3.0, 7.06, 1.46], "Si78": [7.26, 8.17, 10.78], "Si79": [9.61, -0.23, 3.99], "Si80": [10.37, 1.9, 1.97], "Si81": [0.77, 6.97, 5.93], "Si82": [4.51, 4.57, 8.3], "Si83": [0.61, 8.67, 1.5], "Si84": [8.27, 3.31, 0.14], "Si85": [5.83, 2.75, 3.75], "Si86": [5.39, 4.93, 5.53], "Si87": [6.72, 4.99, 1.93], "Si88": [8.46, 5.8, 5.57], "Si89": [2.5, 1.51, 10.84], "Si90": [2.34, -0.09, 3.72], "Si91": [1.65, 3.8, 9.18], "Si92": [5.25, 5.72, 11.05], "Si93": [8.2, 0.55, 6.51], "Si94": [1.43, 5.33, 3.64], "Si95": [11.58, -0.48, 11.16], "Si96": [4.25, 0.28, 8.54], "Si97": [6.59, 3.53, 9.15], "Si98": [11.54, 2.0, 7.51], "Si99": [5.68, 1.1, 10.53], "Si100": [7.59, 9.44, 1.58], "Si101": [9.94, 10.1, 8.23], "Si102": [10.06, 6.89, 7.78], "Si103": [6.86, 9.72, 8.29], "Si104": [9.06, 3.33, 7.1], "Si105": [5.33, 6.9, 3.45], "Si106": [5.42, 2.12, 6.72], "Si107": [4.08, 1.36, 1.93], "Si108": [10.67, 6.61, 3.7], "Si109": [9.84, 8.48, 1.32], "N110": [7.9, 4.72, 0.89]}}, "gap_in_hse06_ev": 5.33, "gap_in_r2scan_ev": 4.35, "levels": [{"charges": "+1/0", "above_valence_edge_in_hse06_ev": -0.27, "below_conduction_edge_in_hse06_ev": 5.6, "above_valence_edge_in_r2scan_ev": -0.42, "notes_on_hse06": ["Here it lies below the valence edge, so charge +1 is at best metastable."]}, {"charges": "0/−1", "above_valence_edge_in_hse06_ev": 1.72, "below_conduction_edge_in_hse06_ev": 3.6, "above_valence_edge_in_r2scan_ev": 1.09}], "vertical_levels": [{"from_charge": "+1", "to_charge": "0", "above_valence_edge_in_hse06_ev": 4.46, "below_conduction_edge_in_hse06_ev": 0.87}, {"from_charge": "0", "to_charge": "−1", "above_valence_edge_in_hse06_ev": 3.09, "below_conduction_edge_in_hse06_ev": 2.24}, {"from_charge": "−1", "to_charge": "0", "above_valence_edge_in_hse06_ev": 0.49, "below_conduction_edge_in_hse06_ev": 4.84}], "u_by_charge_in_hse06_ev": {"0": 1.99}, "states_in_hse06": [{"charge": "+1", "unpaired_electrons": 0, "carriers": "on or beside the defect", "formation_energy_in_hse06_ev": 5.58, "formation_energy_in_r2scan_ev": 5.61, "correction_included_in_hse06_ev": 0.37, "bonds_of_the_added_N": "O at 1.59, Si at 1.69, Si at 1.79 Å", "new_bonds_between_anions": ["O48–N110 at 1.59 Å"], "other_minima": [{"uncorrected_energy_over_this_in_hse06_ev": -0.27, "unpaired_electrons": 2, "carriers": "some trapped elsewhere in the film"}], "unpaired_electrons_tried_in_either_method": [0, 2], "starts": {"HSE06": 3, "r²SCAN": 12}, "largest_force_ev_per_angstrom": 0.026, "relaxed_positions_of_atoms_that_moved_over_0.15_angstrom": {"O23": [4.65, 2.71, 2.75], "O32": [10.62, 0.78, 0.89], "O33": [8.91, 2.57, 1.34], "O42": [3.78, 6.11, 0.4], "O48": [5.95, 4.8, 0.8], "O50": [6.92, 3.89, 3.23], "O68": [2.03, 8.03, 0.81], "Si87": [6.92, 5.07, 2.19], "Si92": [5.4, 5.74, 11.0], "N110": [7.53, 4.82, 0.64]}}, {"charge": "0", "unpaired_electrons": 1, "carriers": "on or beside the defect", "lowest_of_the_charges_tried_at_fermi_levels": "below 1.72 eV", "formation_energy_in_hse06_ev": 5.31, "formation_energy_in_r2scan_ev": 5.19, "bonds_of_the_added_N": "Si at 1.68, Si at 1.71 Å", "atoms_with_most_spin": [{"atom": "N110", "spin": 0.83}], "unpaired_electrons_tried_in_either_method": [1], "starts": {"HSE06": 2, "r²SCAN": 11}, "largest_force_ev_per_angstrom": 0.036, "relaxed_positions_of_atoms_that_moved_over_0.15_angstrom": {"N110": [7.83, 4.82, 0.7]}}, {"charge": "−1", "unpaired_electrons": 0, "lowest_of_the_charges_tried_at_fermi_levels": "above 1.72 eV", "formation_energy_in_hse06_ev": 7.03, "formation_energy_in_r2scan_ev": 6.28, "correction_included_in_hse06_ev": 0.35, "bonds_of_the_added_N": "Si at 1.62, Si at 1.62 Å", "unpaired_electrons_tried_in_either_method": [0], "starts": {"HSE06": 1, "r²SCAN": 7}, "largest_force_ev_per_angstrom": 0.046, "relaxed_positions_of_atoms_that_moved_over_0.15_angstrom": {"O49": [9.71, 3.43, 10.4], "N110": [7.92, 4.86, 0.75]}}], "notes_on_the_results": {"warnings": ["HSE06 often shares a hole between two O in silica, as at five of our six sites of Al there, where spin resonance finds it on one."]}}